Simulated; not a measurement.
{"formula": "RbCo(SO4)2", "space_group": "C2/m", "property": "magnetic ground state among collinear orders", "method": {"name": "r²SCAN+U (U = 2.3 eV on Co)", "program": "dft", "known_error": "On oxides and halides with a U in our tests, it told rightly whether a magnet has a net moment or is an antiferromagnet in 158 of 184, missed measured ordered moments by 0.3 μB on average, and gave an order to 10 of 11 that really have none. Its competing phases and elements may have used any of our builds. Put on one zero, their energies agreed within 0.13 meV per atom in nine of ten, but about one magnetic run in fifty ended in another state."}, "notes": ["The moments are spins alone, and a site's is that within a sphere whose radius is about 0.4 of its atom's shortest bond.", "A label such as O1 counts that element's sites, in the structure's order.", "In our tests on oxides, the gap in r²SCAN with a U missed measured ones by 0.5 eV on average, and was about as often too wide as too narrow."], "caution": "Some of these results are doubtful; see the notes after them.", "values": {"magnetic_order": "antiferromagnetic", "kind_of_order_is_decided_in_this_method": false, "net_moment_μB_per_formula_unit": 0.0, "site_moments_μB": {"Co": [3.06, -3.06], "O1": [0.07, -0.07], "O3": [0.08, -0.08]}, "list_of_orders": [{"order": "the ground state's order (spins opposed in half of the Co–Co pairs at 4.82 Å and none at 8.15 Å)", "energy_meV_per_magnetic_atom": -15.9}, {"order": "spins opposed in half of the Co–Co pairs at 4.82 Å and all at 8.15 Å", "energy_meV_per_magnetic_atom": -15.9}, {"order": "spins opposed in all of the Co–Co pairs at 4.82 Å and all at 8.15 Å", "energy_meV_per_magnetic_atom": -8.5}, {"order": "spins opposed in all of the Co–Co pairs at 4.82 Å and none at 8.15 Å", "energy_meV_per_magnetic_atom": -8.5}, {"order": "parallel spins", "energy_meV_per_magnetic_atom": 0}]}, "structure": {"cell": {"a": 8.114, "b": 5.189, "c": 8.15, "beta": 96.29}, "sites": [["Rb", "2a", 0, 0, 0], ["Co", "2c", 0, 0, 0.5], ["S", "4i", 0.3757, 0, 0.6882], ["O", "4i", 0.2435, 0, 0.5487], ["O", "4i", 0.3172, 0, 0.8499], ["O", "8j", 0.0176, 0.2677, 0.3274]], "relaxed_in": "r²SCAN+U (U = 2.3 eV on Co)", "starting_structure": "a calculated one from the Alexandria database"}, "ground_state": {"method": "r²SCAN+U", "program": "dft", "energy_above_hull_meV_per_atom": 0}, "notes_on_the_results": {"notes": ["By their coarse meshes of k-points, the list's energies can be several meV off.", "Spins are opposed in half of the Co–Co pairs at 4.82 Å and in all at 5.19 Å. The spins form alternating (110) layers, 4.4 Å apart.", "This is the lowest state found from seven collinear starts. The list's distances and energies, per Co, are from rougher runs with fewer k-points, on the structure relaxed from parallel spins. With the two compared states relaxed and with the full k-points, this state lies 16.2 meV per Co below parallel spins. The list leaves out further states, from 0.0 up.", "In its magnetic order, a distortion shifts atoms by up to 0.01 Å, which is averaged out in the structure that is given.", "The electrons with a U may settle in several states, and this is the lowest that a search found in this cell."]}}